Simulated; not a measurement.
{"formula": "MgMn2RuC", "space_group": "P4/mmm", "property": "Bader charges", "method": {"name": "r²SCAN, with Bader's analysis of the density", "program": "our DFT code", "known_error": "In our tests on over 100 crystals, our DFT code's and VASP's mean charges of an element differed by 0.01 e in the median, and by about 0.3 e at most, in perchlorates, where our DFT code's match a calculation with all the electrons."}, "notes": ["A Bader charge is not an oxidation state: in a salt it's usually smaller, and in an alloy it also counts how the atoms share the space.", "Our own script averages the atoms' charges, and gives any maximum of the density on a bond between two like atoms of a non-metal or metalloid to those atoms.", "Electrons between the atoms, as in an electride, count as an atom's unless the density has a maximum there.", "The remaining notes are on the crystal's structure and ground state.", "r²SCAN can give a metal moments that are too large, or that the real one lacks, and can choose the wrong order.", "r²SCAN's large moments on Mn made several metals' volumes over 5% too large in our tests."], "values": {"mean_charges_e": {"Mg": 1.56, "Mn": 0.37, "Ru": -0.8, "C": -1.5}, "mean_basin_volumes_Å3": {"Mg": 5.7, "Mn": 14.3, "Ru": 21.6, "C": 9.9}}, "structure": {"cell": {"a": 4.04, "c": 4.029}, "sites": [["Mg", "1a", 0, 0, 0], ["Mn", "2e", 0, 0.5, 0.5], ["Ru", "1c", 0.5, 0.5, 0], ["C", "1d", 0.5, 0.5, 0.5]], "relaxed_in": "r²SCAN", "starting_structure": "a calculated one from the Alexandria database"}, "ground_state": {"method": "r²SCAN", "program": "our DFT code", "energy_above_hull_meV_per_atom": 0, "magnetic_order": "antiferromagnetic"}, "run_times": {"this_property": ["Our DFT code, r²SCAN single point with Bader charges (10 atoms, 648 k-points, spin-polarised): 71 s on 4 vCPUs (Intel Xeon)."]}}